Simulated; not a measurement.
{"formula": "SrSiN2", "space_group": "C2/c", "property": "orbital make-up of the electronic states", "method": {"name": "r²SCAN, with Löwdin's projections of the states", "program": "our DFT code", "known_error": "In our tests on 61 crystals, our DFT code and VASP agreed within 0.05 eV on a centre and 1 point on a share nine times in ten, but another choice of orbitals often changes a share by 10 to 60% of itself, and typically moves a centre by 0.1 eV, or by 0.3 for an early metal's d and 0.7 for a metal's p."}, "notes": ["Our DFT code projects the states on free atoms' orbitals, made orthogonal by Löwdin's method, and our own script averages over energy, so counts and shares are approximate.", "A shell's centre is the mean energy of the middle 80% of its filled states, over all its element's atoms, and its marks are the means around their 10% and 90% points. Its count includes its share of the bonds, so a formally empty shell has one too.", "What a shell has below the lowest energy that is counted, as in the 2s bands of N, O and F, is left out, so its count can be short.", "Energies are from the valence-band top, and states are counted down to −12 eV. A shell may have gaps between its marks, so its centre is a mean and needn't be a level. Weight in a distant band can pull a mark far out, and the centre too.", "The shares of the highest filled and the lowest empty state are means over any states that are degenerate with them. Those within 0.3 eV can differ, since a flatter band nearby can outweigh that state.", "The rest of the states lies in shells that aren't named, such as most elements' outer s, or in no orbital, as between the atoms. Most metals' empty p shells aren't projected on, so their neighbours' counts and shares take in part of that weight.", "The empty d shell of Sr is projected on for the shares, and not for the counts.", "The d shell of Sr is wide enough to take in part of the neighbours' states, so its weight in the filled states can be too high.", "The remaining notes are on the crystal's structure and ground state.", "The gap in r²SCAN is typically 20 to 30% too narrow, by our tests."], "structure": {"cell": {"a": 8.441, "b": 8.441, "c": 11.774, "beta": 100.26}, "sites": [["Sr", "8f", 0.0335, 0.188, 0.3856], ["Sr", "8f", 0.2144, 0.4386, 0.104], ["Si", "8f", 0.1015, 0.1886, 0.6626], ["Si", "8f", 0.1448, 0.4349, 0.837], ["N", "4e", 0, 0.449, 0.25], ["N", "4e", 0, 0.9272, 0.25], ["N", "8f", 0.043, 0.3116, 0.9253], ["N", "8f", 0.2081, 0.0621, 0.5824], ["N", "8f", 0.2391, 0.3116, 0.7502]], "relaxed_in": "r²SCAN", "starting_structure": "a calculated one from the Alexandria database"}, "values": {"filled_shells": {"Si 3p": {"electrons_per_atom": 1.1, "centre_eV": -3.93, "lower_mark_eV": -6.1, "upper_mark_eV": -2.1}, "N 2p": {"electrons_per_atom": 4.6, "centre_eV": -2.15, "lower_mark_eV": -5.4, "upper_mark_eV": -0.4}}, "shares_within_0.3_eV_of_the_valence_band_top_percent": {"N 2p": 89, "Sr 4d": 6, "Si 3p": 1, "the rest": 4}, "shares_within_0.3_eV_of_the_conduction_band_bottom_percent": {"Sr 4d": 73, "Si 3p": 12, "N 2p": 4, "the rest": 11}, "shares_of_the_highest_filled_state_percent": {"N 2p": 92, "Sr 4d": 3, "Si 3p": 1, "the rest": 4}, "shares_of_the_lowest_empty_state_percent": {"Sr 4d": 72, "Si 3p": 13, "N 2p": 3, "the rest": 12}}, "ground_state": {"method": "r²SCAN", "program": "our DFT code", "energy_above_hull_meV_per_atom": 41, "magnetic_order": "none"}, "notes_on_the_results": {"notes": ["The remaining notes are on the crystal's structure and ground state.", "The crystal lies 41 meV per atom above another structure of this formula, a measured one (COD 4343851) in space group P2_1/c."]}, "run_times": {"this_property": ["Our DFT code, r²SCAN single point with density of states, 2 runs (32 atoms, 75 k-points, 500-point k-mesh for the density of states): 46 to 57 s each on 16 vCPUs (AMD EPYC).", "Of these, the runs added for the analysis of the shells (methods run: r²SCAN) used 12 vCPU-minutes.", "Of these, the runs added for the analysis of the band edges (methods run: r²SCAN) used 15 vCPU-minutes.", "A calculation may also rest on runs that weren't added for it."]}}